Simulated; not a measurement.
{"formula": "Sr2BiZnO5", "space_group": "Cmc2_1", "property": "optical response and colour of a metal", "method": {"name": "r²SCAN", "program": "dft", "known_error": "In our tests on 21 metals, its reflectance near 633 nm missed the measured one by 4 percentage points in the median, but by 19 to 28 in copper, TiN and AuAl₂, and in an earlier test by 38 in VN."}, "notes": ["The spectrum is that of independent particles, without local fields or spin–orbit coupling. The free electrons' damping isn't calculated, but taken as 0.1 eV. The transitions between bands are smeared by 0.1 eV, and their lifetimes, which would smooth peaks and dips, are left out.", "A reflectance is a flat surface's at normal incidence, and the colour is that of its mirror reflection in daylight. They and ε are means over polarisations. The film is free-standing and has that mean ε, and the sunlight is AM1.5G. The sphere is far smaller than the wavelength, and a value for a range is a mean over photon energy.", "The lowest plasmon is taken as the first energy at which ε₁ rises through zero with an ε₂ under 2, or under 5 if that zero is sharp. The strongest peak of energy loss can lie far higher."], "caution": "The crystal's structure or ground state is in some doubt; see the notes after the results.", "values": {"unscreened_plasma_energy_of_free_electrons_eV": 1.55, "least_unscreened_plasma_energy_over_polarisations_eV": 0.63, "polarisation_of_plasmon_and_onset": "along a", "lowest_plasmon_eV": 0.99, "interband_onset_eV": 2.33, "width_of_clear_window_above_plasmon_eV": 1.34, "reflectance_percent": {"450 nm": 16, "550 nm": 14, "633 nm": 15, "650 nm": 15}, "permittivity_at_633_nm": {"ε1": 4.6, "ε2": 1.5}, "interband_ε2": {"0.5 eV": 0.01, "0.75 eV": 0.0, "1 eV": 0.0, "1.25 eV": 0.01, "1.5 eV": 0.36, "2 eV": 1.4, "3 eV": 1.7, "5 eV": 2.0}, "colour_CIELAB": {"L*": 45, "a*": 0, "b*": -4, "C*": 4}, "sunlight_absorbed_by_an_opaque_piece_percent": 83, "daylight_through_a_10_nm_film_percent": 86, "width_of_hyperbolic_range_eV": 0.61, "absorption_of_a_small_sphere_in_water_um2_per_um3": {"400 to 700 nm": 5.2, "700 to 1350 nm": 1.2}, "mean_interband_ε2_from_800_to_2500_nm": 0.05}, "structure": {"cell": {"a": 3.466, "b": 14.357, "c": 10.447}, "sites": [["Sr", "4a", 0, 0.107, 0], ["Sr", "4a", 0, 0.122, 0.4001], ["Bi", "4a", 0, 0.2146, 0.6893], ["Zn", "4a", 0, 0.4851, 0.2254], ["O", "4a", 0, 0.057, 0.6553], ["O", "4a", 0, 0.2839, 0.0488], ["O", "4a", 0, 0.2952, 0.3259], ["O", "4a", 0, 0.3696, 0.6905], ["O", "4a", 0, 0.4991, 0.4091]], "relaxed_in": "r²SCAN", "starting_structure": "a calculated one from the Alexandria database"}, "ground_state": {"method": "r²SCAN", "program": "dft", "energy_above_hull_meV_per_atom": 78, "magnetic_order": "none"}, "notes_on_the_results": {"notes": ["The free electrons' plasma energy is 1.55 eV (2.2 along a, 1.4 along b and 0.6 along c). The plasmon is given for light polarised along a, where the crystal conducts best. With the transitions between bands, the lowest plasmon lies at 0.99 eV, where that polarisation's ε₁ rises through zero and ε₂, with the free electrons' part, is 0.50. By axis, the lowest plasmons are: 0.99 eV along a, 0.58 eV along b and 0.27 eV along c.", "Up to 8 eV, the mean ε₂ of the transitions between bands has 5 peaks, of which the lowest in energy and the most prominent are 1.6 at 1.9 eV, 2.1 at 2.8 eV, 4.1 at 5.4 eV and 4.3 at 7.4 eV. For light polarised along a, the ε₂ of the transitions between bands first reaches 1 at 2.33 eV. It stays under 1 from the plasmon up to 2.33 eV, which is a clear window of 1.34 eV.", "At 633 nm, depending on the polarisation, it reflects 11% along a, 17% along b and 16% along c, a contrast of 6 points.", "Between 0.5 and 5 eV, a small sphere of it in water absorbs with its most prominent peak at 0.76 eV, where its cross-section for each volume is 25 μm² per μm³ and ε is −3.5 + 1.1i for the polarisation that absorbs most. The sphere's plasmon needs ε₁ near −3.5 and a small ε₂.", "From 0.32 eV to 0.93 eV the crystal is hyperbolic: ε₁ is negative for one polarisation and positive for another, and in both larger in size than ε₂. The loss matters least at 0.58 eV, where ε is −9.4 + 2.4i along a, 0.02 + 0.95i along b and 3.6 + 0.20i along c. Its lower end is set by the positive ε₁, and just beyond it ε is 1.0 + 1.2i along c. Its upper end is set by the negative ε₁, and just beyond it ε is −0.54 + 0.58i along a.", "The remaining notes are on the crystal's structure and ground state.", "By the formula's charges, its Bi has a partly filled s shell, so in the real crystal those ions may split into two valences and open a gap. In our tests BaBiO₃, SrBiO₃ and BiO₂ were metals with one Bi site, but had gaps in lower forms with two."]}, "run_times": {"this_property": ["r²SCAN single point with independent-particle optics (18 atoms, 240 k-points, 120-point k-mesh for the optics, 178 bands, k·p interpolation between the k-points): 71 s on 16 vCPUs (Intel Xeon)."]}}